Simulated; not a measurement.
{"formula": "Ti6Mn5Ga", "space_group": "Immm", "property": "magnetic moments under pressure", "method": {"name": "r²SCAN, from cells of slightly less and more volume with the shape and atoms relaxed, at 0 K", "program": "dft", "known_error": "In our tests of r²SCAN on three strongly magnetic metals, the net moment's fall with pressure was within 12% of the measured one in two of them, but three times too small in YFe₂, and in 29 crystals whose d ln m/d ln V was 1 or more, another meta-GGA found no magnetic order in half, and typically differed by a factor of two in the rest."}, "notes": ["The remaining notes are on the crystal's structure and ground state.", "r²SCAN can give a metal moments that are too large, or that the real one lacks, and can choose the wrong order."], "caution": "Some of these results are doubtful; see the notes after them.", "values": {"log_moment_slope_with_log_volume": null, "hydrostatic_bulk_modulus_GPa": null}, "structure": {"cell": {"a": 4.374, "b": 6.143, "c": 13.014}, "sites": [["Ti", "4g", 0, 0.2406, 0], ["Ti", "8l", 0, 0.2553, 0.3293], ["Mn", "2b", 0, 0.5, 0.5], ["Mn", "4i", 0, 0, 0.166], ["Mn", "4j", 0.5, 0, 0.3324], ["Ga", "2c", 0.5, 0.5, 0]], "relaxed_in": "r²SCAN", "starting_structure": "a calculated one from the Alexandria database"}, "ground_state": {"method": "r²SCAN", "program": "dft", "energy_above_hull_meV_per_atom": 26, "magnetic_order": "ferrimagnetic"}, "notes_on_the_results": {"notes": ["Under pressure the cell has a strain that costs next to nothing, so no slope is given.", "Its elastic constants didn't settle whether the structure is mechanically stable, and these results are for it with its symmetry kept."]}, "run_times": {"this_property": ["r²SCAN relaxation in a fixed cell, 4 runs (12 atoms, 480 k-points, spin-polarised): from 77 s to 2.6 min (both of those: 5 steps) on 16 vCPUs (Intel Xeon), summing to 8.1 min."]}}